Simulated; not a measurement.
{"material": "A free film of polar orthorhombic (Pca2₁) Hf0.5Zr0.5O2 with (001) faces, 6 layers of cations thick, at its crystal's own lattice, with 2 × (HCl taken up) on each face of the cell", "series": ["A free film of polar orthorhombic (Pca2₁) Hf0.5Zr0.5O2 with (001) faces, 6 layers of cations thick, at its crystal's own lattice, with both faces ended alike. What changes is the ending.", "A free film of a compound in the phase polar orthorhombic (Pca2₁) with (001) faces, 6 layers of cations thick, at its crystal's own lattice, with 2 × (HCl taken up) on each face of the cell. What changes is the compound.", "A free film of Hf0.5Zr0.5O2 with faces that come from the fluorite cube's {100}, 6 layers of cations thick, at its crystal's own lattice, with 2 × (HCl taken up) on each face of the cell. What changes is the phase and its face.", "A free film of polar orthorhombic (Pca2₁) Hf0.5Zr0.5O2 with (001) faces, 6 layers of cations thick, at its crystal's own lattice, with n × (HCl taken up) on each face of the cell. What changes is the number n."], "method": "Plane-wave PAW DFT in VASP 6.6.1, with static nuclei and a 600 eV cutoff, on a neutral periodic film of Zr6Hf6O24Cl4H4 with 14 Å of vacuum and a dipole correction. It was cut from the crystal's r²SCAN+rVV10 structure (indexed on a cell of 5.249, 5.038 and 5.061 Å at 90.0°, 90.0° and 90.0°), with a face of 5.038 × 5.249 Å at 90.0°. Hf and Zr fill alternate planes, which cross the film. Energies are on a 2×2 k-mesh that is shifted off Γ. Levels are on a 2×2 one with Γ, which can miss a band's edge, and so are HSE06's energies, as differences from r²SCAN+rVV10's. One-shot HSE06 is HSE06's energy and levels on r²SCAN+rVV10's orbitals, without self-consistency. There is no vibrational energy, substrate or electrode. The learned potential PET-MAD, with an electrostatic term of ours, relaxed 972 arrangements of a face on 1 cut of the crystal, with the inside held, and then 69 whole films. It also relaxed 1 start made from the forms that like films take at another thickness or strain, in a smaller cell or in a like compound, or from its own with Hf and Zr exchanged. With steps from PET-MAD, r²SCAN+rVV10 relaxed 5 structures, and this is the lowest. The others ended +0.55, +0.70, +0.70 and +0.76 eV from it. One that only DFT keeps may have little or no barrier against leaving its phase. No larger cell was searched, and no other phase unless this film or a like one fell into it. Every atom was free, with no symmetry. The other functionals' values are single points on that structure and on its crystal's. By our own marks, a film keeps its phase if at most a twentieth of its middle layers' bonds break, as few are new, and as vectors they lie within 0.35 Å of the crystal's on average. A bond that moves by over 1.2 Å counts as broken.", "known_errors": ["We have no measured energy for this sort of ending.", "The crystals' ionisation energies in HSE06, one-shot or self-consistent, against 9 from photoemission on oxides and GaN: 7% off on average (our mark is 10%), and 3 are too large in size; the changes between them are 71% off (mark 50%), and 24 of 27 go the right way. This missed our marks.", "A search with twice the effort, from another seed, found a lower form, by over 0.02 J/m², in 3 of 34 films with an ending or moved ions that keep their phase. The largest gain was 0.09 J/m², or 8% of their mean surface energy.", "The records give the forms so found, but a film with no such start may have missed as much.", "With hydrogen on the faces, the levels depend on which of several nearly tied arrangements is lowest. In 33 of our first 94 watered films with several forms, those within 0.1 eV of each other differed by over 0.5 eV in the vacuum's step, and by up to 1.9 eV, or 30% of an ionisation energy.", "In PBEsol, Quantum ESPRESSO's energies for each area differ from VASP's by 1.1% on average, in 82 of our bare films.", "On average over the 306 of our bare Hf0.5Zr0.5O2 films that had both, one-shot HSE06 differs from self-consistent HSE06 by 0.2% in the energy for each area, +0.05 eV (+0.6%) in the ionisation energy and +0.13 eV (+2.4%) in the gap."], "doubts": ["Some of these results are doubtful; see the notes after them."], "thickness_at_the_crystal's_density_nm": 1.52, "r²SCAN+rVV10_phase": "Of the 42 bonds that its middle has as cut, it has broken 13, and it has made 4 new. As vectors they lie 0.82 Å from the crystal's. The coordination there is 6.8. So it has left its phase, as it was cut. Of the compound's crystals that we calculated, each turned and strained to fit, the nearest to its middle is polar orthorhombic (Pca2₁), with the atoms a root-mean-square 0.03 Å off, and the next is non-polar orthorhombic (Pbcn), at 0.38 Å. So it may be the same phase turned or shifted.", "energies": {"about": "The film's energy over that of its crystal and the gases, for the area of its two faces, so it's their mean. The cell takes up 4 HCl, as free molecules at 0 K.", "excess_energy_J_per_m2": {"r²SCAN+rVV10": -0.187, "r²SCAN": -0.156, "PBEsol": -0.199, "LDA": -0.471, "one-shot HSE06": -0.066, "HSE06": -0.071}, "the_compound's_usual_phase": "monoclinic (P2₁/c)", "the_film's_energy_over_that_phase's_crystal_and_the_gases_meV_per_cation": {"r²SCAN+rVV10": -12.0, "r²SCAN": 12.5, "PBEsol": 1.2, "LDA": -85.7, "one-shot HSE06": 48.6, "HSE06": 47.6}, "its_own_crystal's_part_of_that_meV_per_cation": {"r²SCAN+rVV10": 39.3, "r²SCAN": 55.3, "PBEsol": 55.8, "LDA": 43.9, "one-shot HSE06": 66.7, "HSE06": 67.1}, "coverage": "7.56 × (HCl taken up) per nm²", "energy_of_the_change_from_the_bare_film_eV": {"for": "each (HCl taken up)", "r²SCAN+rVV10": -1.622, "r²SCAN": -1.344, "PBEsol": -1.331, "LDA": -1.817, "one-shot HSE06": -1.137, "HSE06": -1.139, "methods_agree_on_the_sign": "yes"}}, "r²SCAN+rVV10_stress": {"about": "The film's stress beyond its crystal's, as the mean of its two faces. It's positive where a face would shrink, and x is along the cell's first axis.", "excess_stress_N_per_m": {"xx": -2.14, "yy": -1.95, "xy": 0.01}}, "r²SCAN+rVV10_polarisation": {"the_crystal's_bound_charge_by_formal_charges": "0.91 e on each face of the cell (55 μC/cm²), positive on the bottom"}, "levels_eV": {"the_top's_vacuum_over_the_bottom's": {"r²SCAN+rVV10": 0.0, "r²SCAN": 0.0, "PBEsol": 0.0, "LDA": 0.0, "HSE06": 0.0}, "about_the_edges": "Against the vacuum beside each face. The film's own edges are its last filled and first empty levels, wherever in the film they lie.", "the_film's_own_edges": {"r²SCAN+rVV10": {"top": {"ionisation_energy": 8.01, "electron_affinity": 4.08}, "bottom": {"ionisation_energy": 8.0, "electron_affinity": 4.08}, "gap": 3.93}, "one-shot HSE06": {"top": {"ionisation_energy": 8.63, "electron_affinity": 3.59}, "bottom": {"ionisation_energy": 8.63, "electron_affinity": 3.59}, "gap": 5.04}, "HSE06": {"top": {"ionisation_energy": 8.59, "electron_affinity": 3.72}, "bottom": {"ionisation_energy": 8.59, "electron_affinity": 3.72}, "gap": 4.87}}}, "r²SCAN+rVV10_structure": {"about": "Coordinations are Hoppe's effective ones, with their weighted bond lengths. An anion's charge is Bader's, with its hydrogens'. A face's anions are those down to 1.2 Å under its outer layer of cations.", "space_group_within_0.05_A": "P2_1", "its_cut_leaves_two_like_faces": false, "the_crystal": {"coordination": 6.8, "bond_A": 2.139, "bader_charge_e": 2.67, "anions": ["4 O on 3 cations at 2.11 Å, -1.33 e", "4 O on 4 cations at 2.18 Å, -1.34 e"]}, "layers_of_cations_from_the_top": {"coordination": [6.7, 6.9, 6.8, 6.8, 6.9, 6.7], "bond_A": [2.219, 2.14, 2.14, 2.14, 2.14, 2.219], "bader_charge_e": [2.62, 2.67, 2.67, 2.67, 2.67, 2.62]}, "spacings_between_them_A": [2.32, 2.705, 2.343, 2.705, 2.32], "their_changes_from_the_crystal's_percent": [-8.3, 6.9, -7.4, 6.9, -8.3], "each_face's_anions_and_any_foreign_ones_inside": {"top": ["2 Cl on 1 cation at 2.40 Å, -0.63 e", "2 O on 4 cations at 2.17 Å, -1.34 e", "2 OH on 2 cations at 2.17 Å, -0.67 e"], "bottom": ["2 Cl on 1 cation at 2.40 Å, -0.63 e", "2 O on 4 cations at 2.17 Å, -1.34 e", "2 OH on 2 cations at 2.17 Å, -0.67 e"]}, "cell_A": [[5.038, 0.0, 0.0], [-0.002, 5.249, 0.0], [0.0, 0.0, 31.1]], "fractional_positions": {"Cl": "0.3467 0.4215 0.7747; 0.8493 0.0459 0.7724; 0.3492 0.9090 0.2276; 0.8466 0.5334 0.2253", "H": "0.3319 0.9160 0.7537; 0.8234 0.5410 0.7532; 0.3234 0.4139 0.2468; 0.8318 0.0390 0.2464", "O": "0.3634 0.8803 0.7236; 0.8571 0.5777 0.7232; 0.0192 0.2289 0.6691; 0.5194 0.2215 0.6688; 0.0202 0.7339 0.6550; 0.5191 0.7238 0.6550; 0.3957 0.3479 0.5938; 0.9008 0.1051 0.5930; 0.3995 0.8492 0.5693; 0.8941 0.6067 0.5684; 0.5156 0.2111 0.5067; 0.0153 0.2398 0.5066; 0.5154 0.7155 0.4934; 0.0156 0.7443 0.4933; 0.3941 0.3487 0.4316; 0.8994 0.1062 0.4307; 0.4008 0.8503 0.4070; 0.8958 0.6075 0.4063; 0.0191 0.2313 0.3450; 0.5202 0.2212 0.3450; 0.0193 0.7337 0.3312; 0.5192 0.7262 0.3309; 0.3570 0.3774 0.2768; 0.8633 0.0747 0.2765", "Zr": "0.2653 0.5072 0.6998; 0.7694 0.4451 0.6245; 0.2667 0.5099 0.5379; 0.7667 0.4455 0.4622; 0.2694 0.5102 0.3755; 0.7652 0.4479 0.3002", "Hf": "0.7632 0.9456 0.6987; 0.2678 0.0097 0.6248; 0.7651 0.9450 0.5375; 0.2651 0.0104 0.4625; 0.7679 0.9456 0.3752; 0.2632 0.0095 0.3013"}}, "notes_on_the_results": {"doubts": ["This film has left the phase that it was cut from, so its values are those of what it became, and its energy for each area isn't that phase's surface energy. ", "The bare film leaves this phase, so the energy of the change from it includes that, and is only rough. "]}, "run_times": ["a crystal's r²SCAN+rVV10 relaxation in VASP, with steps from PET-MAD, 6 runs (12 to 24 atoms): 219 to 776 s each on 16 vCPUs (AMD EPYC, Intel Xeon).", "a search of the faces with the learned potential PET-MAD, 5 runs (36 to 44 atoms): 232 to 459 s each on 16 vCPUs (AMD EPYC, Intel Xeon).", "a film's r²SCAN+rVV10 relaxation in VASP, with steps from PET-MAD, 17 runs (36 to 44 atoms): 599 to 4,136 s each on 16 vCPUs (AMD EPYC, Intel Xeon).", "relaxations with the learned potential PET-MAD, 4 runs (36 to 44 atoms): 33 to 91 s each on 8 vCPUs (AMD EPYC, Intel Xeon).", "a film's single points in VASP, in r²SCAN+rVV10, r²SCAN, PBEsol and the LDA, with Bader's charges by critic2, 2 runs (36 to 44 atoms): 469 to 804 s each on 16 vCPUs (AMD EPYC, Intel Xeon).", "a film's one-shot HSE06 single point in VASP, after one in r²SCAN+rVV10, 2 runs (36 to 44 atoms): 385 to 390 s each on 16 vCPUs (AMD EPYC, Intel Xeon).", "a film's HSE06 single point in VASP, after one in r²SCAN+rVV10, 2 runs (36 to 44 atoms): 2,094 to 3,155 s each on 32 vCPUs (AMD EPYC).", "a crystal's single points in VASP, in r²SCAN+rVV10, r²SCAN, PBEsol and the LDA, with Bader's charges by critic2 (12 atoms): 192 s on 8 vCPUs (AMD EPYC).", "a crystal's one-shot HSE06 single point in VASP, after one in r²SCAN+rVV10, 3 runs (12 atoms): 125 to 210 s each on 8 vCPUs (AMD EPYC).", "a crystal's HSE06 single point in VASP, after one in r²SCAN+rVV10 (12 atoms): 576 s on 16 vCPUs (Intel Xeon).", "a crystal's single points in VASP, in r²SCAN+rVV10, r²SCAN, PBEsol and the LDA, with Bader's charges by critic2, 2 runs (12 atoms): 215 to 322 s each on 16 vCPUs (AMD EPYC).", "a crystal's HSE06 single point in VASP, after one in r²SCAN+rVV10, 2 runs (12 atoms): 929 to 1,308 s each on 32 vCPUs (AMD EPYC).", "a molecule's r²SCAN+rVV10 relaxation in VASP, and its single points in the other functionals (2 atoms): 239 s on 16 vCPUs (AMD EPYC)."]}